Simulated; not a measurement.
{"material": "amorphous In₈₈W₁₂ oxide", "family": "amorphous oxide semiconductors", "design": {"base": "In", "second": "W", "second_percent": 12, "third": null, "third_percent": 0, "fourth": null, "fourth_percent": 0}, "nominal_atomic_percent": {"In": 32.84, "O": 62.69, "W": 4.48}, "method": "The learned potential PET-MAD-S 1.6 cooled 6 melts of about 100 atoms (starting temperature 3200 to 3800 K) at 69 to 84 K/ps, with its pressure corrected to DFT's, to 45% of their starting temperature, and then to 300 K in a few ps. r²SCAN+rVV10 then relaxed each glass's atoms and volume at 0 K. Springs kept the hot anions from pairing. So fast a quench leaves more disorder than a real glass has, and the composition may really crystallise or unmix. VASP then calculated the cells in r²SCAN+rVV10 at one k-point, without spin. A cell counts as relaxed if no force is over 0.15 eV/Å. A learned potential proposes how the ions follow a strain or a field, and directions in which it slides are pinned. That can leave one cell's modulus a fifth too high. The moduli are Voigt's averages, an upper bound. Neighbours are counted within 1.32 times the cation's usual distance to its three nearest anions, and their means are over the cations. The mean bond length averages each kind of bond's median. The formation energy is from the elements' crystals and molecules, whose runs had their own cutoff and k-meshes, with no correction. The electrons' responses are plain r²SCAN's. The spectrum is of independent electrons on a finer mesh, with the empty bands raised by HSE06's shift. Tauc's line is fitted where α is 30,000 to 200,000 per cm, and no gap is given where it ends well below the cells' lowest transitions. The index is at 633 nm, from ε∞ in a finite field, with that spectrum's dispersion.", "check_against_measurements": {"summary": "Against measurements on dense films and bulk glasses of oxides and oxynitrides, this method's mean error, and its root-mean-square error in a change, were: density 1% low and 5% (45 cases); Young's modulus 18% low and 21% (29 cases); index 1% high and 3% (34 cases); dielectric constant κ 3% low and 37% (76 cases); Tauc gap 13% low and 23% (31 cases, and 1 with no value). Over amorphous materials of all sorts, they were 1% high and 2% for 50 bond lengths, and 1% high and 13% for 53 coordination numbers. No formation energy or thermal conductivity was compared.", "properties": {"density": {"bar": "met", "least_change_taken_as_resolved": "12%"}, "Young's modulus": {"bar": "missed, with an error in a change of 21% (23% among films), against a bar of 11% and 64% for predicting no change", "least_change_taken_as_resolved": "26%"}, "refractive index": {"bar": "missed, with an error in a change of 4.1% among films, against a bar of 3.5% and 19% for predicting no change", "least_change_taken_as_resolved": "7%"}, "dielectric constant κ": {"bar": "missed, with an error in a change of 37% (45% among films), against a bar of 15% and 90% for predicting no change", "least_change_taken_as_resolved": "57%"}, "mean bond length": {"bar": "missed, with an error in a change of 2.7% among films, against a bar of 2% and 22% for predicting no change", "least_change_taken_as_resolved": "4%"}, "mean coordination number": {"bar": "missed, with an error in a change of 13% (15% among films), against a bar of 10% and 69% for predicting no change", "least_change_taken_as_resolved": "17%"}}}, "density_g_per_cm3": {"mean": 6.987, "standard_error": 0.035, "cells": 5}, "youngs_modulus_gpa": {"mean": 97.764, "standard_error": 4.011, "cells": 4}, "static_dielectric_constant": {"mean": 17.652, "standard_error": 2.125, "cells": 4}, "tauc_gap_ev": {"mean": 2.833, "standard_error": 0.056, "cells": 4}, "mean_coordination": {"mean": 5.699, "standard_error": 0.027, "cells": 5}, "mean_bond_length_angstrom": {"mean": 2.127, "standard_error": 0.002, "cells": 5}, "formation_energy_ev_per_atom": {"mean": -1.874, "standard_error": 0.007, "cells": 5}, "reuss_lower_bound_on_youngs_modulus_gpa": 91.107, "neighbours": {"In": {"O": {"number": 5.762, "median_distance_angstrom": 2.161}}, "O": {"In": {"number": 3.029, "median_distance_angstrom": 2.161}, "W": {"number": 0.369, "median_distance_angstrom": 1.853}}, "W": {"O": {"number": 5.227, "median_distance_angstrom": 1.853}}}, "spectrum": {"note": "Near and below the gap it includes the defect states that so fast a quench leaves.", "photon_energy_ev": [1.8, 2.3, 2.8, 3.3, 3.8, 4.3, 4.8, 5.3, 5.8], "epsilon_2": [0.0, 0.0, 0.032, 0.225, 0.723, 1.342, 2.011, 2.717, 3.026]}, "run_times": ["melt and quench on the learned potential PET-MAD-S 1.6 (with VASP's single points, to correct its pressure), 4 runs (96 to 101 atoms): 2,699 to 4,287 s each on 16 vCPUs (AMD EPYC).", "r²SCAN+rVV10 relaxation in VASP, 6 runs (96 to 101 atoms): 643 to 3,855 s each on 16 vCPUs (AMD EPYC, Intel Xeon).", "r²SCAN response to a field in VASP, 4 runs (96 to 101 atoms): 1,227 to 3,182 s each on 16 vCPUs (AMD EPYC).", "r²SCAN+rVV10 force constants in VASP, 4 runs (96 to 101 atoms): 648 to 1,571 s each on 16 vCPUs (AMD EPYC).", "r²SCAN+rVV10 elastic constants in VASP, with no result: 1,294 s on 16 vCPUs (AMD EPYC).", "HSE06 levels in VASP, 4 runs (96 to 101 atoms): 227 to 560 s each on 16 vCPUs (AMD EPYC, Intel Xeon).", "r²SCAN optical spectrum in VASP, 4 runs (96 to 101 atoms): 1,118 to 2,823 s each on 16 vCPUs (AMD EPYC).", "melt and quench on the learned potential PET-MAD-S 1.6, 2 runs (100 atoms): 2,614 to 3,240 s each on 16 vCPUs (AMD EPYC, Intel Xeon).", "r²SCAN+rVV10 elastic constants in VASP, 4 runs (100 to 101 atoms): 995 to 1,845 s each on 16 vCPUs (AMD EPYC)."]}